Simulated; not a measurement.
{"material": "amorphous SiO₂/largely crystalline HfO₂ with an oxide layer of 75% Li and 25% V", "family": "dipole layers between amorphous silica and largely crystalline hafnia", "design": {"dopant": "V", "codopant": "Li", "share": 75}, "added_cations_1e14_per_cm2": {"Li": 5.44, "V": 1.81}, "method": "Learned potentials made this structure. NEP89 quenched the two films, and PET-MAD relaxed them, and then, with every mass set to 25 u, melted the middle of the stack at 5000 K, held it at 3200 K for 4.5 ps, cooled it to 1400 K in 9 ps and then to 100 K, and relaxed it. r²SCAN at 500 eV (PAW, Γ point, dipole correction) then relaxed it for up to 12 steps, towards 0.12 eV/Å. Atoms tagged 0 stayed where the potentials put them, and those tagged 2 moved as one body. The undoped stacks' and crystalline oxides' values were calculated beforehand in the DFT code, with the same PAW files. A threshold shift is the vacuum step of a blank, which is the same stack with a layer of HfO₂, less this stack's.", "check_against_measurements": "This method missed its check: for six elements, differences between mean shifts were 0.32 V off, where 0.25 was allowed and predicting no change gives 0.44. That supports a large change's direction, and not its size. The other quantities are unchecked. No measured shift was compared for Li. No measured shift was compared for V.", "limits": "There is no silicon channel, gate metal or fixed charge, and the layer was put at the interface by hand. The potentials have no explicit long-range electrostatics. PET-MAD's energies favour large dipoles more than r²SCAN's do, so it probably exaggerates differences between layers. The slab's free faces can set its gap. The melt's height is fixed by an assumed volume for each oxide, which the added thickness mostly repeats.", "note": "This is one small glass. Its step scatters from glass to glass by 0.6 to 1.2 V, depending on the layer, so only the mean of many is a prediction. A state's shares are as the DFT code divides it among the atoms, and another division would give other shares.", "zero_of_the_shifts": "The blank only adds HfO₂ to HfO₂, which should shift nothing, yet its vacuum step lies 0.26 ± 0.05 V from that of the stack with no layer, for an unknown cause. So the zero of these shifts is unsure by about that much, and those from the blank were mostly more negative than the measured ones.", "threshold_shift_of_all_cells_V": {"mean": -0.813, "standard_error": 0.087, "cells": 126, "mean_from_the_stack_with_no_layer": -0.547}, "r2SCAN": {"vacuum_step_hafnia_less_silica_eV": -1.369, "slab_gap_eV": 2.404, "highest_filled_state_shares": {"Si": 0.03, "O": 0.94, "Hf": 0.0, "Li": 0.03, "V": 0.0}, "lowest_empty_state_shares": {"Si": 0.02, "O": 0.29, "Hf": 0.0, "Li": 0.01, "V": 0.69}, "threshold_shift_V": -0.472, "largest_force_left_eV_per_angstrom": 0.063, "dopants": {"Li": {"effective_coordination_number": 3.53, "oxygen_bond_angstrom": 1.987, "share_of_its_oxygens_on_Si": 0.5, "share_of_its_oxygens_on_Hf": 0.67}, "V": {"effective_coordination_number": 3.66, "oxygen_bond_angstrom": 1.708, "share_of_its_oxygens_on_Si": 0.62, "share_of_its_oxygens_on_Hf": 0.0}}, "Si_O_Si_bridges": 40, "oxygens_on_one_Si": 16, "O_O_bonds": 0}, "structure_from_the_learned_potentials": {"cell_angstrom": [10.5, 10.5, 28.0], "elements": "Si O O O O Si Si O O O Si O Si O O Si Si O Si Si O O O O O O O Si O O Si O O O O O O O Si O Si Si O O Si O Si O O O O Si O O O O Si O O O Si O O Si O O Si O O Si Si Si O O O O Hf O O Hf Hf O O O O O Hf O O O O O Hf O O O Hf O O O O O O Hf O O Hf Hf Hf O O O O O Hf O O Hf Hf Hf O O Hf O O Hf O O O O Hf Hf O O Hf O Hf O Hf Hf O Hf Hf O O O O Li O O V Li Li O Li Li V O Li O", "tags": "1111101001001000110101010100110100111100100110101001001000011110010110111121112112111211121211222122111121221212211111122222212121221122221222221111111111111111", "positions_angstrom": [[2.71, 6.729, 13.697], [6.152, 6.957, 12.035], [2.465, 8.626, 10.383], [9.293, 8.121, 16.942], [9.762, 1.93, 14.358], [1.683, 9.349, 5.895], [9.187, 6.748, 9.655], [3.358, 4.165, 8.49], [4.925, 0.256, 5.652], [8.2, 7.794, 10.428], [9.61, 0.079, 6.079], [5.833, 0.377, 8.119], [4.802, 2.421, 10.832], [0.012, 7.313, 8.771], [5.95, 8.423, 5.323], [5.747, 9.278, 8.389], [7.704, 2.373, 9.915], [3.829, 3.466, 11.696], [7.364, 8.308, 6.167], [6.882, 0.531, 12.016], [2.105, 6.207, 7.738], [3.304, 7.143, 12.251], [8.967, 1.576, 5.901], [2.213, 5.161, 13.489], [4.511, 8.769, 7.444], [5.735, 8.75, 9.917], [7.072, 8.589, 7.75], [4.584, 9.181, 5.85], [7.667, 0.933, 10.651], [4.415, 9.285, 15.616], [1.116, 0.447, 8.2], [5.359, 1.242, 11.84], [8.209, 4.13, 6.591], [3.106, 8.949, 5.172], [3.952, 7.956, 18.64], [7.043, 10.064, 15.546], [6.165, 2.988, 10.102], [6.812, 9.431, 12.103], [8.014, 2.541, 6.823], [8.266, 6.064, 8.492], [6.74, 8.152, 11.099], [0.682, 6.831, 7.366], [0.907, 7.991, 6.288], [0.472, 9.115, 12.056], [5.484, 0.019, 15.587], [1.533, 2.036, 8.185], [0.329, 8.825, 13.664], [8.243, 2.182, 8.395], [1.826, 5.842, 10.416], [2.145, 10.183, 7.207], [6.48, 2.259, 6.415], [1.636, 9.847, 11.117], [10.131, 0.107, 7.636], [10.202, 5.732, 6.71], [9.223, 8.695, 13.993], [7.892, 6.78, 5.998], [8.597, 5.654, 6.942], [3.987, 2.076, 7.225], [8.492, 9.428, 5.759], [9.657, 5.685, 10.818], [9.7, 4.252, 11.587], [3.921, 6.484, 9.6], [8.792, 3.281, 10.678], [5.31, 1.259, 6.856], [0.48, 10.253, 5.201], [3.716, 1.892, 9.752], [3.064, 2.584, 8.423], [1.048, 0.062, 9.769], [2.374, 0.328, 12.119], [2.675, 5.5, 9.058], [2.919, 7.136, 10.71], [9.284, 3.471, 14.56], [4.897, 1.232, 14.721], [9.136, 4.256, 13.11], [2.016, 9.328, 21.015], [7.577, 1.03, 13.36], [8.853, 0.156, 14.762], [7.28, 0.303, 19.156], [9.014, 9.328, 21.013], [3.559, 9.511, 17.41], [2.01, 6.886, 18.703], [3.766, 9.002, 22.827], [3.751, 5.474, 19.218], [0.368, 5.489, 19.099], [0.12, 2.696, 18.456], [2.012, 1.356, 20.813], [2.035, 1.644, 18.664], [0.258, 0.186, 19.129], [1.936, 8.275, 17.135], [5.515, 4.077, 21.013], [0.248, 8.014, 18.992], [9.016, 4.08, 21.016], [5.638, 6.801, 18.774], [5.296, 0.348, 17.228], [3.765, 1.309, 22.767], [0.264, 6.561, 22.778], [3.767, 10.441, 21.297], [7.216, 7.923, 18.528], [7.265, 6.56, 22.773], [2.016, 4.08, 21.012], [2.146, 5.542, 17.182], [9.262, 0.372, 16.903], [3.679, 0.219, 19.16], [5.599, 1.656, 18.69], [0.268, 3.75, 22.826], [7.858, 3.533, 15.406], [5.515, 7.856, 22.403], [0.264, 10.443, 21.298], [7.162, 4.32, 17.184], [7.264, 3.75, 22.828], [9.013, 5.283, 17.304], [0.264, 9.004, 22.826], [9.013, 1.356, 20.816], [2.253, 3.023, 17.038], [3.819, 4.246, 17.618], [5.483, 5.574, 17.176], [5.424, 3.068, 17.106], [9.004, 1.38, 18.681], [9.009, 6.864, 18.605], [9.014, 7.856, 22.404], [9.016, 6.608, 20.819], [3.766, 6.56, 22.775], [5.514, 2.605, 22.403], [5.513, 1.355, 20.817], [0.265, 1.31, 22.77], [0.483, 4.338, 17.287], [7.263, 9.001, 22.828], [2.008, 0.338, 17.132], [5.513, 6.603, 20.82], [7.513, 2.738, 18.412], [9.015, 2.605, 22.402], [2.014, 7.857, 22.407], [3.802, 2.754, 19.025], [7.217, 5.4, 19.156], [0.266, 5.195, 21.304], [5.516, 9.327, 21.011], [3.766, 5.194, 21.302], [7.266, 1.309, 22.774], [0.272, 9.386, 17.444], [7.266, 5.192, 21.301], [2.014, 6.608, 20.822], [2.015, 2.605, 22.399], [7.266, 10.443, 21.3], [3.765, 3.751, 22.827], [0.753, 3.617, 11.721], [0.534, 10.126, 14.641], [2.312, 2.547, 13.766], [2.983, 1.879, 15.505], [6.856, 6.659, 14.784], [5.661, 4.633, 13.645], [2.296, 3.692, 12.602], [7.544, 9.46, 17.452], [8.439, 7.547, 15.266], [1.389, 7.611, 14.065], [3.913, 0.697, 13.081], [6.153, 2.777, 14.363], [5.689, 6.266, 13.707], [4.065, 6.687, 14.56], [1.054, 1.09, 13.478], [10.467, 4.175, 15.402]]}, "structure_after_r2SCAN": {"cell_angstrom": [10.5, 10.5, 28.0], "elements": "Si O O O O Si Si O O O Si O Si O O Si Si O Si Si O O O O O O O Si O O Si O O O O O O O Si O Si Si O O Si O Si O O O O Si O O O O Si O O O Si O O Si O O Si O O Si Si Si O O O O Hf O O Hf Hf O O O O O Hf O O O O O Hf O O O Hf O O O O O O Hf O O Hf Hf Hf O O O O O Hf O O Hf Hf Hf O O Hf O O Hf O O O O Hf Hf O O Hf O Hf O Hf Hf O Hf Hf O O O O Li O O V Li Li O Li Li V O Li O", "tags": "1111101001001000110101010100110100111100100110101001001000011110010110111121112112111211121211222122111121221212211111122222212121221122221222221111111111111111", "positions_angstrom": [[2.917, 6.759, 13.606], [6.301, 6.983, 12.025], [2.643, 8.695, 10.246], [9.537, 8.47, 16.565], [9.994, 1.928, 13.986], [1.683, 9.349, 5.895], [9.194, 6.778, 9.624], [3.358, 4.165, 8.49], [4.925, 0.256, 5.652], [8.257, 7.862, 10.397], [9.61, 0.079, 6.079], [5.833, 0.377, 8.119], [4.865, 2.453, 10.757], [0.012, 7.313, 8.771], [5.95, 8.423, 5.323], [5.747, 9.278, 8.389], [7.756, 2.402, 9.899], [3.926, 3.558, 11.57], [7.364, 8.308, 6.167], [6.936, 0.586, 11.951], [2.105, 6.207, 7.738], [3.436, 7.27, 12.168], [8.967, 1.576, 5.901], [2.405, 5.204, 13.384], [4.511, 8.769, 7.444], [5.758, 8.759, 9.927], [7.072, 8.589, 7.75], [4.584, 9.181, 5.85], [7.73, 0.945, 10.591], [4.675, 9.421, 15.371], [1.116, 0.447, 8.2], [5.415, 1.254, 11.73], [8.209, 4.13, 6.591], [3.106, 8.949, 5.172], [4.204, 8.297, 18.349], [7.257, 10.106, 15.302], [6.229, 3.036, 10.063], [6.868, 9.484, 12.093], [8.014, 2.541, 6.823], [8.266, 6.064, 8.492], [6.813, 8.211, 11.08], [0.682, 6.831, 7.366], [0.907, 7.991, 6.288], [0.727, 9.072, 12.009], [5.731, 0.152, 15.315], [1.533, 2.036, 8.185], [0.524, 8.802, 13.601], [8.243, 2.182, 8.395], [1.886, 5.93, 10.427], [2.145, 10.183, 7.207], [6.48, 2.259, 6.415], [1.801, 9.866, 11.041], [10.131, 0.107, 7.636], [10.202, 5.732, 6.71], [9.394, 8.757, 13.765], [7.892, 6.78, 5.998], [8.597, 5.654, 6.942], [3.987, 2.076, 7.225], [8.492, 9.428, 5.759], [9.71, 5.724, 10.749], [9.812, 4.282, 11.46], [3.977, 6.463, 9.531], [8.888, 3.294, 10.599], [5.31, 1.259, 6.856], [0.48, 10.253, 5.201], [3.751, 1.889, 9.729], [3.064, 2.584, 8.423], [1.076, 0.061, 9.762], [2.522, 0.366, 12.034], [2.675, 5.5, 9.058], [3.032, 7.196, 10.631], [9.513, 3.453, 14.327], [5.116, 1.344, 14.45], [9.262, 4.331, 12.967], [2.293, 9.708, 20.628], [7.665, 1.166, 13.242], [9.025, 0.212, 14.536], [7.561, 0.669, 18.782], [9.292, 9.708, 20.626], [3.809, 9.833, 17.129], [2.263, 7.222, 18.326], [4.044, 9.382, 22.441], [4.0, 5.816, 18.838], [0.612, 5.841, 18.727], [0.391, 3.063, 18.128], [2.289, 1.736, 20.426], [2.304, 1.996, 18.295], [0.542, 0.553, 18.723], [2.213, 8.622, 16.805], [5.792, 4.457, 20.627], [0.503, 8.361, 18.596], [9.293, 4.46, 20.63], [5.901, 7.153, 18.404], [5.583, 0.611, 16.917], [4.042, 1.689, 22.381], [0.542, 6.942, 22.391], [4.044, 10.821, 20.91], [7.479, 8.267, 18.174], [7.543, 6.94, 22.386], [2.294, 4.46, 20.625], [2.388, 5.884, 16.794], [9.457, 0.7, 16.56], [3.926, 0.584, 18.8], [5.896, 2.029, 18.296], [0.545, 4.13, 22.44], [8.131, 3.515, 15.202], [5.792, 8.236, 22.017], [0.542, 10.823, 20.911], [7.426, 4.688, 16.769], [7.541, 4.13, 22.442], [9.295, 5.648, 16.855], [0.542, 9.384, 22.44], [9.29, 1.736, 20.43], [2.512, 3.365, 16.702], [4.085, 4.587, 17.243], [5.722, 5.9, 16.852], [5.69, 3.395, 16.697], [9.272, 1.762, 18.312], [9.282, 7.209, 18.221], [9.292, 8.236, 22.017], [9.294, 6.988, 20.432], [4.044, 6.94, 22.389], [5.792, 2.985, 22.016], [5.79, 1.735, 20.43], [0.542, 1.69, 22.383], [0.743, 4.66, 16.932], [7.541, 9.382, 22.441], [2.319, 0.712, 16.729], [5.79, 6.983, 20.433], [7.773, 3.113, 18.054], [9.293, 2.985, 22.016], [2.292, 8.237, 22.02], [4.097, 3.106, 18.646], [7.513, 5.759, 18.754], [0.543, 5.575, 20.917], [5.794, 9.707, 20.624], [4.044, 5.574, 20.915], [7.543, 1.689, 22.387], [0.536, 9.735, 17.021], [7.543, 5.572, 20.915], [2.291, 6.988, 20.436], [2.293, 2.985, 22.012], [7.544, 10.823, 20.913], [4.042, 4.131, 22.44], [0.873, 3.675, 11.567], [0.72, 10.074, 14.645], [2.437, 2.59, 13.608], [3.174, 2.054, 15.343], [7.168, 6.381, 14.737], [5.836, 4.573, 13.425], [2.403, 3.751, 12.472], [7.754, 9.85, 17.24], [8.58, 7.656, 15.064], [1.582, 7.599, 14.035], [4.048, 0.691, 12.978], [6.45, 2.79, 14.196], [5.942, 6.179, 13.626], [4.315, 6.657, 14.416], [1.231, 1.105, 13.382], [10.724, 4.136, 15.128]]}, "run_times": ["melt and quench of 2 cells with the learned potential PET-MAD, 64 runs (160 atoms): 2,052 to 5,844 s each on 4 vCPUs (AMD EPYC, Intel Xeon).", "r²SCAN relaxation, 127 runs (160 atoms): 99 to 671 s each on 16 vCPUs (AMD EPYC, Intel Xeon).", "HSE06 single point, 4 runs (160 atoms): 463 to 882 s each on 16 vCPUs (AMD EPYC, Intel Xeon)."]}